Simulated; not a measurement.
{"formula": "NaGaNb(PO4)3", "space_group": "R3c", "property": "electric field gradients and quadrupole couplings", "method": {"name": "r²SCAN", "program": "dft", "known_error": "In our tests on 74 crystals, 83 quadrupole couplings of various elements lay typically 10% from the measured ones, and within 25% four times in five, though small ones can be far off."}, "notes": ["The gradients are for atoms at rest. Vzz is the tensor's principal value of largest size. A coupling is the size of eQVzz/h, for the isotope's tabulated quadrupole moment Q (Stone, IAEA, INDC(NDS)-0833, 2021). A site's number counts its element's sites in the structure's order.", "The remaining notes are on the crystal's structure and ground state.", "In a wide-gap oxide of Ti, V, Nb, Ta, Mo or W, the gap in r²SCAN is typically 0 to 15% below the measured edge of absorption, by our tests."], "structure": {"cell": {"a": 8.578, "c": 21.887}, "sites": [["Na", "6a", 0, 0, 0.0019], ["Ga", "6a", 0, 0, 0.1423], ["Nb", "6a", 0, 0, 0.3543], ["P", "18b", 0.0103, 0.293, 0.2451], ["O", "18b", 0.0255, 0.1946, 0.9095], ["O", "18b", 0.0243, 0.2017, 0.1886], ["O", "18b", 0.1551, 0.4726, 0.9701], ["O", "18b", 0.1715, 0.4789, 0.251]], "relaxed_in": "r²SCAN", "starting_structure": "a calculated one from the Materials Project"}, "values": {"sites": {"Na": {"Vzz_1e21_V_per_m2": -0.95, "asymmetry": 0.0, "isotope": "23Na", "quadrupole_coupling_size_MHz": 2.38, "highest_NQR_line_MHz": 1.19}, "Ga": {"Vzz_1e21_V_per_m2": 0.189, "asymmetry": 0.0, "Vzz_axis": "along c", "isotope": "69Ga", "quadrupole_coupling_size_MHz": 0.783, "highest_NQR_line_MHz": 0.391}, "Nb": {"Vzz_1e21_V_per_m2": -0.34, "asymmetry": 0.0, "isotope": "93Nb", "quadrupole_coupling_size_MHz": 2.65, "highest_NQR_line_MHz": 0.442}, "P": {"Vzz_1e21_V_per_m2": -3.46, "asymmetry": 0.55}, "O1": {"Vzz_1e21_V_per_m2": 9.27, "asymmetry": 0.22, "isotope": "17O", "quadrupole_coupling_size_MHz": 5.74, "highest_NQR_line_MHz": 1.7}, "O2": {"Vzz_1e21_V_per_m2": 11.1, "asymmetry": 0.16, "isotope": "17O", "quadrupole_coupling_size_MHz": 6.89, "highest_NQR_line_MHz": 2.06}, "O3": {"Vzz_1e21_V_per_m2": 9.31, "asymmetry": 0.07, "isotope": "17O", "quadrupole_coupling_size_MHz": 5.76, "highest_NQR_line_MHz": 1.73}, "O4": {"Vzz_1e21_V_per_m2": 10.4, "asymmetry": 0.32, "isotope": "17O", "quadrupole_coupling_size_MHz": 6.41, "highest_NQR_line_MHz": 1.89}}}, "ground_state": {"method": "r²SCAN", "program": "dft", "energy_above_hull_meV_per_atom": 3, "magnetic_order": "none"}, "notes_on_the_results": {"notes": ["By Löwdin's projections, Ga's p orbital along the axis of Vzz holds 0.42 electrons, and the two across it 0.41 each on average. These counts move charge from anions to cations, so they compare only between sites with like neighbours, and to about 0.03 electron. In our tests an imbalance of under 0.2 electron followed the gradient poorly."]}, "run_times": {"this_property": ["r²SCAN single point with electric field gradients (36 atoms, 108 k-points): 7 s on 16 vCPUs (AMD EPYC).", "r²SCAN single point (36 atoms, 108 k-points): 23 s on 16 vCPUs (Intel Xeon).", "Together these used 8.0 vCPU-minutes."]}}